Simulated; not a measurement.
{"series": "Permittivity and gap: rutile TiO₂ with n times 2 Al for Ti and 1 O vacancy, in the lowest arrangement found, as a (101) film clamped to the lattice of RuO₂", "what_changes": "the share", "about": "These values are gathered from the members' own records, and the series may have further members that aren't given here. A pair of members is compared in the methods that have both. The methods disagree on it if two put it in opposite orders, each by more than any stated margin, and it's otherwise too close to tell if one is within that margin. Signs are counted likewise. A percentage is null where the mean size is within the margin. Agreement between methods doesn't show that they're right.", "quantities": [{"quantity": "1000 over the static permittivity normal to the film", "methods_and_checks": [{"for": ["n = 0"], "about": "DFT in VASP at 0 K, in small ordered cells, from structures that the learned potential PET-MAD proposed. Each functional has its own relaxations. A ferroelectric cell's permittivity is that of one frozen domain. So a dopant or strain that makes it more polar can lower it here, and yet raise it at room temperature, by bringing the Curie point nearer. No such permittivity has a check against measurements. Of the checks against measurements that bear on such cells, r²SCAN+rVV10 passed 1 and missed 3, as the members' records say. Undoped rutile TiO₂ is much too soft here. Its permittivity in r²SCAN+rVV10 is about 270 along a and 440 along c, against a measured 90 and 167 at room temperature, and 115 and 251 at 4 K (Samara and Peercy). So it probably turns polar too readily with strain or dopants. In PBEsol even the stress-free crystal distorts, by its vibration at (½, ½, ¼), which the real one doesn't."}, {"for": ["n = 1 in 16 formula units, Ti₁₄Al₂O₃₁", "n = 1 in 8 formula units, Ti₆Al₂O₁₅"], "about": "DFT in VASP at 0 K, in small ordered cells, from structures that the learned potential PET-MAD proposed. Each functional has its own relaxations. A ferroelectric cell's permittivity is that of one frozen domain. So a dopant or strain that makes it more polar can lower it here, and yet raise it at room temperature, by bringing the Curie point nearer. No such permittivity has a check against measurements. Of the checks against measurements that bear on such cells, r²SCAN+rVV10 passed 1 and missed 4, as the members' records say. It missed the check of changes with doping and alloying. A doped cell is one arrangement in one shape of cell, either of which can decide the sign of a change. Undoped rutile TiO₂ is much too soft here. Its permittivity in r²SCAN+rVV10 is about 270 along a and 440 along c, against a measured 90 and 167 at room temperature, and 115 and 251 at 4 K (Samara and Peercy). So it probably turns polar too readily with strain or dopants. In PBEsol even the stress-free crystal distorts, by its vibration at (½, ½, ¼), which the real one doesn't."}], "members": [{"member": "n = 0", "note": "Its own record lists a doubt.", "r²SCAN+rVV10": 3.1, "PBEsol": 1.6, "LDA": 3.9}, {"member": "n = 1 in 16 formula units, Ti₁₄Al₂O₃₁", "note": "By formal charges, its ions' shifts give a polarisation in µC/cm² of 7.7 in r²SCAN+rVV10, 8.1 in PBEsol and 7.8 in the LDA. Its own record lists a doubt.", "r²SCAN+rVV10": 3.1, "PBEsol": 1.6, "LDA": 4.3}, {"member": "n = 1 in 8 formula units, Ti₆Al₂O₁₅", "note": "As the cell repeats, its added Al atoms form endless sheets of sites under 4.7 Å apart. By formal charges, its ions' shifts give a polarisation in µC/cm² of 11.8 in r²SCAN+rVV10, 12.7 in PBEsol and 10.8 in the LDA. Since the film keeps the shear of its dopants' order, lengths in its plane differ by up to 1.2% in r²SCAN+rVV10 from those of an unsheared film on that electrode, whose permittivity could differ by tens of percent. Its own record lists a doubt.", "r²SCAN+rVV10": 16.9, "PBEsol": 14.9, "LDA": 16.9}], "agreement": {"margin": 0.4, "all methods": {"on_each_member's_sign": {"agree": 3, "disagree": 0}, "on_each_pair's_order": {"agree": 2, "disagree": 0, "too_close_to_tell": 1}}, "PBEsol against r²SCAN+rVV10": {"on_each_member's_sign": {"agree": 3, "disagree": 0}, "on_each_pair's_order": {"agree": 2, "disagree": 0, "too_close_to_tell": 1}, "mean_difference": -1.67, "mean_absolute_difference_as_percent_of_the_mean_size": 21.6, "mean_absolute_difference_in_changes_between_members_as_percent_of_their_mean_size": 3.6}, "LDA against r²SCAN+rVV10": {"on_each_member's_sign": {"agree": 3, "disagree": 0}, "on_each_pair's_order": {"agree": 2, "disagree": 0, "too_close_to_tell": 1}, "mean_difference": 0.667, "mean_absolute_difference_as_percent_of_the_mean_size": 8.7, "mean_absolute_difference_in_changes_between_members_as_percent_of_their_mean_size": 8.7}}}, {"quantity": "1000 over the mean static permittivity", "methods_and_checks": [{"for": ["n = 0"], "about": "DFT in VASP at 0 K, in small ordered cells, from structures that the learned potential PET-MAD proposed. Each functional has its own relaxations. A ferroelectric cell's permittivity is that of one frozen domain. So a dopant or strain that makes it more polar can lower it here, and yet raise it at room temperature, by bringing the Curie point nearer. No such permittivity has a check against measurements. Of the checks against measurements that bear on such cells, r²SCAN+rVV10 passed 1 and missed 3, as the members' records say. Undoped rutile TiO₂ is much too soft here. Its permittivity in r²SCAN+rVV10 is about 270 along a and 440 along c, against a measured 90 and 167 at room temperature, and 115 and 251 at 4 K (Samara and Peercy). So it probably turns polar too readily with strain or dopants. In PBEsol even the stress-free crystal distorts, by its vibration at (½, ½, ¼), which the real one doesn't."}, {"for": ["n = 1 in 16 formula units, Ti₁₄Al₂O₃₁", "n = 1 in 8 formula units, Ti₆Al₂O₁₅"], "about": "DFT in VASP at 0 K, in small ordered cells, from structures that the learned potential PET-MAD proposed. Each functional has its own relaxations. A ferroelectric cell's permittivity is that of one frozen domain. So a dopant or strain that makes it more polar can lower it here, and yet raise it at room temperature, by bringing the Curie point nearer. No such permittivity has a check against measurements. Of the checks against measurements that bear on such cells, r²SCAN+rVV10 passed 1 and missed 4, as the members' records say. It missed the check of changes with doping and alloying. A doped cell is one arrangement in one shape of cell, either of which can decide the sign of a change. Undoped rutile TiO₂ is much too soft here. Its permittivity in r²SCAN+rVV10 is about 270 along a and 440 along c, against a measured 90 and 167 at room temperature, and 115 and 251 at 4 K (Samara and Peercy). So it probably turns polar too readily with strain or dopants. In PBEsol even the stress-free crystal distorts, by its vibration at (½, ½, ¼), which the real one doesn't."}], "members": [{"member": "n = 0", "note": "Its own record lists a doubt.", "r²SCAN+rVV10": 4.5, "PBEsol": 2.7, "LDA": 5.5}, {"member": "n = 1 in 16 formula units, Ti₁₄Al₂O₃₁", "note": "By formal charges, its ions' shifts give a polarisation in µC/cm² of 7.7 in r²SCAN+rVV10, 8.1 in PBEsol and 7.8 in the LDA. Its own record lists a doubt.", "r²SCAN+rVV10": 5.4, "PBEsol": 3.1, "LDA": 7.2}, {"member": "n = 1 in 8 formula units, Ti₆Al₂O₁₅", "note": "As the cell repeats, its added Al atoms form endless sheets of sites under 4.7 Å apart. By formal charges, its ions' shifts give a polarisation in µC/cm² of 11.8 in r²SCAN+rVV10, 12.7 in PBEsol and 10.8 in the LDA. Since the film keeps the shear of its dopants' order, lengths in its plane differ by up to 1.2% in r²SCAN+rVV10 from those of an unsheared film on that electrode, whose permittivity could differ by tens of percent. Its own record lists a doubt.", "r²SCAN+rVV10": 23.5, "PBEsol": 22.0, "LDA": 22.8}], "agreement": {"margin": 0.4, "all methods": {"on_each_member's_sign": {"agree": 3, "disagree": 0}, "on_each_pair's_order": {"agree": 2, "disagree": 0, "too_close_to_tell": 1}}, "PBEsol against r²SCAN+rVV10": {"on_each_member's_sign": {"agree": 3, "disagree": 0}, "on_each_pair's_order": {"agree": 2, "disagree": 0, "too_close_to_tell": 1}, "mean_difference": -1.87, "mean_absolute_difference_as_percent_of_the_mean_size": 16.8, "mean_absolute_difference_in_changes_between_members_as_percent_of_their_mean_size": 4.2}, "LDA against r²SCAN+rVV10": {"on_each_member's_sign": {"agree": 3, "disagree": 0}, "on_each_pair's_order": {"agree": 3, "disagree": 0}, "mean_difference": 0.7, "mean_absolute_difference_as_percent_of_the_mean_size": 10.5, "mean_absolute_difference_in_changes_between_members_as_percent_of_their_mean_size": 13.2}}}, {"quantity": "the permittivity between fields of ±1 MV/cm normal to the film", "methods_and_checks": [{"for": ["n = 0"], "about": "DFT in VASP at 0 K, in small ordered cells, from structures that the learned potential PET-MAD proposed. Each functional has its own relaxations. Of the checks against measurements that bear on such cells, r²SCAN+rVV10 passed none and missed 1, as the members' records say."}, {"for": ["n = 1 in 16 formula units, Ti₁₄Al₂O₃₁", "n = 1 in 8 formula units, Ti₆Al₂O₁₅"], "about": "DFT in VASP at 0 K, in small ordered cells, from structures that the learned potential PET-MAD proposed. Each functional has its own relaxations. Of the checks against measurements that bear on such cells, r²SCAN+rVV10 passed none and missed 1, as the members' records say. A doped cell is one arrangement in one shape of cell, either of which can decide the sign of a change."}], "members": [{"member": "n = 0", "note": "Its own record lists a doubt.", "r²SCAN+rVV10": 249.0, "PBEsol": 323.0, "LDA": 218.0}, {"member": "n = 1 in 16 formula units, Ti₁₄Al₂O₃₁", "note": "The field switches it in PBEsol. Its own record lists a doubt.", "r²SCAN+rVV10": 174.0, "PBEsol": 223.0, "LDA": 162.0}, {"member": "n = 1 in 8 formula units, Ti₆Al₂O₁₅", "note": "As the cell repeats, its added Al atoms form endless sheets of sites under 4.7 Å apart. Since the film keeps the shear of its dopants' order, lengths in its plane differ by up to 1.2% in r²SCAN+rVV10 from those of an unsheared film on that electrode, whose permittivity could differ by tens of percent. Its own record lists a doubt.", "r²SCAN+rVV10": 58.7, "PBEsol": 66.0, "LDA": 58.6}], "agreement": {"margin": 6.5, "all methods": {"on_each_member's_sign": {"agree": 3, "disagree": 0}, "on_each_pair's_order": {"agree": 3, "disagree": 0}}, "PBEsol against r²SCAN+rVV10": {"on_each_member's_sign": {"agree": 3, "disagree": 0}, "on_each_pair's_order": {"agree": 3, "disagree": 0}, "mean_difference": 43.4, "mean_absolute_difference_as_percent_of_the_mean_size": 27.1, "mean_absolute_difference_in_changes_between_members_as_percent_of_their_mean_size": 35.0}, "LDA against r²SCAN+rVV10": {"on_each_member's_sign": {"agree": 3, "disagree": 0}, "on_each_pair's_order": {"agree": 3, "disagree": 0}, "mean_difference": -14.4, "mean_absolute_difference_as_percent_of_the_mean_size": 8.9, "mean_absolute_difference_in_changes_between_members_as_percent_of_their_mean_size": 16.2}}}, {"quantity": "the gap, in eV", "methods_and_checks": [{"for": ["n = 0"], "about": "DFT in VASP at 0 K, in small ordered cells, from structures that the learned potential PET-MAD proposed. Each functional has its own relaxations, but for the hybrids and any G₀W₀, which are on the r²SCAN+rVV10 structures. Of the checks against measurements that bear on such cells, HSE06 passed 1 and missed none, as the members' records say."}, {"for": ["n = 1 in 16 formula units, Ti₁₄Al₂O₃₁", "n = 1 in 8 formula units, Ti₆Al₂O₁₅"], "about": "DFT in VASP at 0 K, in small ordered cells, from structures that the learned potential PET-MAD proposed. Each functional has its own relaxations, but for the hybrids and any G₀W₀, which are on the r²SCAN+rVV10 structures. Of the checks against measurements that bear on such cells, HSE06 passed 1 and missed none, as the members' records say. A doped cell is one arrangement in one shape of cell, either of which can decide the sign of a change."}], "members": [{"member": "n = 0", "note": "Its own record lists a doubt.", "r²SCAN+rVV10": 2.25, "PBEsol": 1.87, "LDA": 1.86, "HSE06": 3.43, "dielectric-dependent hybrid": 3.02}, {"member": "n = 1 in 16 formula units, Ti₁₄Al₂O₃₁", "note": "Its own record lists a doubt.", "r²SCAN+rVV10": 2.35, "PBEsol": 2.0, "LDA": 1.98, "HSE06": 3.55, "dielectric-dependent hybrid": 3.34}, {"member": "n = 1 in 8 formula units, Ti₆Al₂O₁₅", "note": "As the cell repeats, its added Al atoms form endless sheets of sites under 4.7 Å apart. Since the film keeps the shear of its dopants' order, lengths in its plane differ by up to 1.2% in r²SCAN+rVV10 from those of an unsheared film on that electrode, whose permittivity could differ by tens of percent. Its own record lists a doubt.", "r²SCAN+rVV10": 2.58, "PBEsol": 2.19, "LDA": 2.16, "HSE06": 3.82, "dielectric-dependent hybrid": 3.79}], "agreement": {"margin": 0.02, "all methods": {"on_each_member's_sign": {"agree": 3, "disagree": 0}, "on_each_pair's_order": {"agree": 3, "disagree": 0}}, "PBEsol against r²SCAN+rVV10": {"on_each_member's_sign": {"agree": 3, "disagree": 0}, "on_each_pair's_order": {"agree": 3, "disagree": 0}, "mean_difference": -0.373, "mean_absolute_difference_as_percent_of_the_mean_size": 15.6, "mean_absolute_difference_in_changes_between_members_as_percent_of_their_mean_size": 12.1}, "LDA against r²SCAN+rVV10": {"on_each_member's_sign": {"agree": 3, "disagree": 0}, "on_each_pair's_order": {"agree": 3, "disagree": 0}, "mean_difference": -0.393, "mean_absolute_difference_as_percent_of_the_mean_size": 16.4, "mean_absolute_difference_in_changes_between_members_as_percent_of_their_mean_size": 15.2}, "HSE06 against r²SCAN+rVV10": {"on_each_member's_sign": {"agree": 3, "disagree": 0}, "on_each_pair's_order": {"agree": 3, "disagree": 0}, "mean_difference": 1.21, "mean_absolute_difference_as_percent_of_the_mean_size": 50.4, "mean_absolute_difference_in_changes_between_members_as_percent_of_their_mean_size": 18.2}, "dielectric-dependent hybrid against r²SCAN+rVV10": {"on_each_member's_sign": {"agree": 3, "disagree": 0}, "on_each_pair's_order": {"agree": 3, "disagree": 0}, "mean_difference": 0.99, "mean_absolute_difference_as_percent_of_the_mean_size": 41.4, "mean_absolute_difference_in_changes_between_members_as_percent_of_their_mean_size": 133.3}}}]}